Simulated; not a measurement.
{"formula": "MgScO(BO3)", "space_group": "Pmc2_1", "property": "electric field gradients and quadrupole couplings", "method": {"name": "r²SCAN", "program": "dft", "known_error": "In our tests on 74 crystals, 83 quadrupole couplings of various elements lay typically 10% from the measured ones, and within 25% four times in five, though small ones can be far off."}, "notes": ["The gradients are for atoms at rest. Vzz is the tensor's principal value of largest size. A coupling is the size of eQVzz/h, for the isotope's tabulated quadrupole moment Q (Stone, IAEA, INDC(NDS)-0833, 2021). A site's number counts its element's sites in the structure's order.", "The remaining notes are on the crystal's structure and ground state.", "The gap in r²SCAN is typically 20 to 30% too narrow, by our tests."], "caution": "Some of these results are doubtful; see the notes after them.", "structure": {"cell": {"a": 3.217, "b": 9.445, "c": 9.432}, "sites": [["Mg", "2a", 0, 0.0596, 0], ["Mg", "2a", 0, 0.3163, 0.4782], ["Sc", "2b", 0.5, 0.1667, 0.7064], ["Sc", "2b", 0.5, 0.4451, 0.1983], ["B", "2a", 0, 0.3707, 0.9267], ["B", "2b", 0.5, 0.1249, 0.2724], ["O", "2a", 0, 0.1333, 0.5866], ["O", "2a", 0, 0.2412, 0.8639], ["O", "2a", 0, 0.381, 0.0728], ["O", "2a", 0, 0.497, 0.8495], ["O", "2b", 0.5, 0.0035, 0.3566], ["O", "2b", 0.5, 0.1082, 0.129], ["O", "2b", 0.5, 0.2583, 0.3348], ["O", "2b", 0.5, 0.3678, 0.611]], "relaxed_in": "r²SCAN", "starting_structure": "a calculated one from the Materials Project"}, "values": {"sites": {"Mg1": {"Vzz_1e21_V_per_m2": 0.98, "asymmetry": 0.9, "isotope": "25Mg", "quadrupole_coupling_size_MHz": 4.69, "highest_NQR_line_MHz": 1.26}, "Mg2": {"Vzz_1e21_V_per_m2": 1.04, "asymmetry": 0.53, "isotope": "25Mg", "quadrupole_coupling_size_MHz": 5.02, "highest_NQR_line_MHz": 1.44}, "Sc1": {"Vzz_1e21_V_per_m2": 4.65, "asymmetry": 0.06, "isotope": "45Sc", "quadrupole_coupling_size_MHz": 24.7, "highest_NQR_line_MHz": 5.29}, "Sc2": {"Vzz_1e21_V_per_m2": -5.6, "asymmetry": 0.48, "isotope": "45Sc", "quadrupole_coupling_size_MHz": 29.8, "highest_NQR_line_MHz": 6.23}, "B1": {"Vzz_1e21_V_per_m2": 2.81, "asymmetry": 0.19, "Vzz_axis": "along a", "isotope": "11B", "quadrupole_coupling_size_MHz": 2.76, "highest_NQR_line_MHz": 1.39}, "B2": {"Vzz_1e21_V_per_m2": 2.84, "asymmetry": 0.16, "Vzz_axis": "along a", "isotope": "11B", "quadrupole_coupling_size_MHz": 2.79, "highest_NQR_line_MHz": 1.4}, "O1": {"Vzz_1e21_V_per_m2": 0.96, "asymmetry": 0.18, "isotope": "17O", "quadrupole_coupling_size_MHz": 0.596, "highest_NQR_line_MHz": 0.178}, "O2": {"Vzz_1e21_V_per_m2": -6.38, "asymmetry": 0.62, "isotope": "17O", "quadrupole_coupling_size_MHz": 3.95, "highest_NQR_line_MHz": 1.11}, "O3": {"Vzz_1e21_V_per_m2": -7.84, "asymmetry": 0.61, "isotope": "17O", "quadrupole_coupling_size_MHz": 4.85, "highest_NQR_line_MHz": 1.37}, "O4": {"Vzz_1e21_V_per_m2": -6.33, "asymmetry": 0.82, "isotope": "17O", "quadrupole_coupling_size_MHz": 3.92, "highest_NQR_line_MHz": 1.07}, "O5": {"Vzz_1e21_V_per_m2": -6.26, "asymmetry": 0.7, "isotope": "17O", "quadrupole_coupling_size_MHz": 3.88, "highest_NQR_line_MHz": 1.08}, "O6": {"Vzz_1e21_V_per_m2": -6.68, "asymmetry": 0.62, "isotope": "17O", "quadrupole_coupling_size_MHz": 4.14, "highest_NQR_line_MHz": 1.17}, "O7": {"Vzz_1e21_V_per_m2": -6.22, "asymmetry": 0.73, "isotope": "17O", "quadrupole_coupling_size_MHz": 3.85, "highest_NQR_line_MHz": 1.07}, "O8": {"Vzz_1e21_V_per_m2": 1.24, "asymmetry": 0.99, "isotope": "17O", "quadrupole_coupling_size_MHz": 0.765, "highest_NQR_line_MHz": 0.203}}}, "ground_state": {"method": "r²SCAN", "program": "dft", "energy_above_hull_meV_per_atom": 18, "magnetic_order": "none"}, "notes_on_the_results": {"notes": ["By Löwdin's projections, B1's p orbital along the axis of Vzz holds 0.53 electrons, and the two across it 0.64 each on average; B2's p orbital along the axis of Vzz holds 0.54 electrons, and the two across it 0.65 each on average. These counts move charge from anions to cations, so they compare only between sites with like neighbours, and to about 0.03 electron. In our tests an imbalance of under 0.2 electron followed the gradient poorly.", "Where the asymmetry is near 1, Vzz's sign and axis say little.", "The remaining notes are on the crystal's structure and ground state.", "The crystal lies 18 meV per atom above another structure of this formula, one from OQMD in space group Pnma."]}, "run_times": {"this_property": ["r²SCAN single point with electric field gradients (28 atoms, 126 k-points): 11 s on 16 vCPUs (AMD EPYC).", "r²SCAN single point (28 atoms, 126 k-points): 20 s on 16 vCPUs (AMD EPYC).", "Together these used 8.3 vCPU-minutes."]}}